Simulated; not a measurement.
{"formula": "TiPd6Au2", "space_group": "Fmmm", "property": "plasma frequency and Fermi velocity", "method": {"name": "r²SCAN", "program": "The DFT code and BoltzTraP2 26.3.1", "known_error": "In our tests on 28 metals, its plasma frequencies missed the measured ones by 13% in the median and were mostly too high, most of all in the magnets Fe and FeSn, at 1.7 and 2.6 times the measured."}, "notes": ["BoltzTraP2 interpolated the bands from 259 irreducible k-points. The sums over the Fermi surface are at 300 K, without spin–orbit coupling. The plasma frequency is Drude's, unscreened. All electrons are taken to have one mean free path λ, which isn't calculated. Correlations that make electrons heavier are left out."], "caution": "The crystal's structure or ground state is in some doubt; see the notes after the results.", "structure": {"cell": {"a": 4.034, "b": 11.489, "c": 11.972}, "sites": [["Ti", "4a", 0, 0, 0], ["Pd", "8h", 0, 0.3376, 0], ["Pd", "16m", 0, 0.1661, 0.1615], ["Au", "8i", 0, 0, 0.3345]], "relaxed_in": "r²SCAN", "starting_structure": "a calculated one from the Alexandria database"}, "values": {"plasma_frequency_eV": 4.85, "rms_fermi_velocity_1e5_m_per_s": 5.76, "resistivity_times_mean_free_path_1e-16_ohm_m2": 13.0, "lowest_plasma_frequency_eV": 4.3, "highest_plasma_frequency_eV": 5.22, "resistivity_times_mean_free_path_along_best_axis_1e-16_ohm_m2": 11.4, "resistivity_times_mean_free_path_along_worst_axis_1e-16_ohm_m2": 15.6}, "ground_state": {"method": "r²SCAN", "program": "dft", "energy_above_hull_meV_per_atom": 11, "magnetic_order": "none"}, "notes_on_the_results": {"notes": ["The plasma frequency is 5.22 eV along c, 4.98 along b and 4.30 along a, with a root mean square of 4.85. On their own k-mesh, these sums have 0.42 states per eV and atom at the Fermi level.", "The resistivity times λ is 11.4 × 10⁻¹⁶ Ω m² along c, 12.7 along b and 15.6 along a, with a harmonic mean of 13.0.", "The remaining notes are on the crystal's structure and ground state.", "Another structure of this formula, one built by analogy with a form of ZrPd₆Au₂, in space group P4_2/mnm, lies 11 meV per atom below the crystal."]}, "run_times": {"this_property": ["r²SCAN single point with band energies, 3 runs (9 atoms, 375 k-points): from 9 s (bands at 121 k-points) to 14 s (bands at 320 k-points) on 16 vCPUs (AMD EPYC), summing to 34 s.", "BoltzTraP2, band interpolation and Boltzmann transport, 2 runs (9 atoms): 7 s (5 bands, 121 irreducible k-points) and 7 s (6 bands, 259 irreducible k-points) on 4 vCPUs (AMD EPYC).", "Together these used 10 vCPU-minutes."]}}